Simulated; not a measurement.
{"formula": "Y6RhO12", "space_group": "R-3", "property": "band gap", "method": {"name": "HSE06, without phonons or spin–orbit coupling", "program": "dft", "known_error": "In our one test on a magnet of a 4d or 5d metal HSE06's gap was about 2 eV wider than the measured one, and in 44 magnetic insulators of 3d metals it missed by 0.7 eV on average."}, "notes": ["Whether the gap is direct is judged in the zone of the magnetic cell, which is twice as large as the crystal's primitive cell and folds its bands.", "The remaining notes are on the crystal's structure and ground state.", "r²SCAN can choose the wrong magnetic order, or give one to a crystal that really has none."], "caution": "The crystal's structure or ground state is in some doubt; see the notes after the results.", "values": {"band_gap_eV": 1.41, "gap_type": "indirect", "least_direct_gap_eV": 1.44}, "structure": {"cell": {"a": 9.731, "c": 9.332}, "sites": [["Y", "18f", 0.0438, 0.2559, 0.6445], ["Rh", "3a", 0, 0, 0], ["O", "18f", 0.0331, 0.2243, 0.4013], ["O", "18f", 0.0426, 0.1868, 0.8892]], "relaxed_in": "r²SCAN", "starting_structure": "a calculated one from the Alexandria database"}, "ground_state": {"method": "r²SCAN", "program": "dft", "energy_above_hull_meV_per_atom": 30, "band_gap_eV": 0.66, "magnetic_order": "antiferromagnetic"}, "notes_on_the_results": {"notes": ["The remaining notes are on the crystal's structure and ground state.", "The ground state leaves out spin–orbit coupling, which is strong on Rh, and can change or remove the moments, and with them the order and any gap."]}, "run_times": {"this_property": ["HSE06 single point with band energies (38 atoms, 18 k-points, bands at 10 k-points, spin-polarised): 1.9 min on 32 vCPUs (AMD EPYC)."]}}